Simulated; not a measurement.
{"formula": "Rb2U2Se5", "space_group": "Cmce", "property": "magnetic ordering temperature, exchange couplings and magnons", "method": {"name": "r²SCAN linear response, with a classical Monte Carlo", "program": "The DFT code and UppASD 6.0.2", "known_error": "Our tests had too few crystals with such spins to give its error."}, "notes": ["These values belong to the calculated collinear order, which may well not be the real one, and another order would have others.", "The spins are turned slightly, with all the electrons free to relax, and the energy is mapped on E = −Σ J e·e over pairs of unit vectors, so a positive J favours parallel spins.", "The response is on a k-mesh of 300 points, with 192 empty bands and a smearing of 0.1 eV.", "The Curie–Weiss temperature is much rougher than an ordering temperature, and can have the wrong sign where couplings compete.", "An element's sites are numbered as they come in the structure.", "The remaining notes are on the crystal's structure and ground state.", "A partly filled 5f shell has several states in r²SCAN, and a calculation can end in one that is up to 0.1 eV per atom above the lowest, with another gap and another ranking of the magnetic orders.", "The ground state's moments on uranium are the spins alone, without the orbital moments that spin–orbit coupling brings. The real moments on uranium, and their order, may be quite different, or they may vanish.", "r²SCAN puts the filled 5f levels of uranium too high and the empty ones too low, so the real gap may be much wider than r²SCAN's.", "r²SCAN+rVV10 can choose the wrong magnetic order, or give one to a crystal that really has none."], "caution": "Some of these results are doubtful; see the notes after them.", "structure": {"cell": {"a": 16.451, "b": 7.984, "c": 7.987}, "sites": [["Rb", "8d", 0.2066, 0, 0], ["U", "8f", 0, 0.1614, 0.3386], ["Se", "4a", 0, 0, 0], ["Se", "16g", 0.1101, 0.1445, 0.6443]], "relaxed_in": "r²SCAN+rVV10", "starting_structure": "a calculated one from the Alexandria database"}, "values": {"curie_temperature_K": null}, "ground_state": {"method": "r²SCAN+rVV10", "program": "dft", "energy_above_hull_meV_per_atom": 0, "magnetic_order": "ferromagnetic", "kind_of_order_is_decided_in_this_method": false}, "notes_on_the_results": {"notes": ["Because of the f moments of U, none of the figures below is given as a value.", "In this calculation it is a metal, although the ground state has a gap, so what follows are a metal's couplings and may be far from the insulator's. Its spins are U 2.00 μB, with what they induce around them. The moments on Se1 (0.13 μB) and Se2 (0.10 μB) count as induced, and not as spins. Spin–orbit coupling is left out, and the functional describes the f moments of U badly, so what follows may be far from the truth.", "The chief couplings in meV, each with the first atom's number of such neighbours: U–U +27.5 (1 at 3.65 Å), +20.7 (2 at 4.24 Å), +11.5 (2 at 4.24 Å), +8.1 (1 at 5.99 Å), +3.2 (1 at 5.99 Å), +5.8 (1 at 7.65 Å), +1.7 (2 at 7.69 Å), +0.8 (2 at 7.69 Å), +1.7 (2 at 7.99 Å), +0.1 (2 at 7.99 Å).", "All of one atom's couplings add up to: U +118 meV. The model fades them out between 7 and 14 Å, and each sum is of the faded ones, though the chief couplings are given whole.", "This order isn't quite stable in the model, but cooling it in UppASD finds nothing that is lower by a thousandth of its energy.", "In a classical Monte Carlo (UppASD) it orders at 238 K, against 456 K in mean field. In one direction its order has next to no stiffness, since its layers or chains are hardly coupled or since couplings cancel, and a lone layer or chain of such spins never quite orders. So the Monte Carlo's figure is only an estimate: the temperature at which the order spreads across the finite sample that was simulated, or across one of its layers. Whether and where the real crystal orders would depend on its anisotropy and on quantum fluctuations, which are left out. The Curie–Weiss temperature is +456 K.", "Magnons, by UppASD's linear spin-wave theory without anisotropy: their band is 175 meV wide, and some spins twist almost freely, at least in one direction, so no stiffness is given for the long waves. The higher magnons would be broadened by the electrons' spin flips.", "The remaining notes are on the crystal's structure and ground state.", "The magnetic order is undecided, since the runs disagree on how the lowest states rank.", "The magnetic order is in doubt, since the runs that ranked the orders may have filled the orbitals differently."]}, "run_times": {"this_property": ["r²SCAN single point (18 atoms, 36 k-points, spin-polarised, light settings): 20 s on 4 vCPUs (AMD EPYC).", "r²SCAN single point with exchange couplings (18 atoms, 300 k-points, spin-polarised): 32 min on 32 vCPUs (AMD EPYC).", "UppASD, classical Heisenberg Monte Carlo temperature scan with the model's ground state and spin waves (4 spins and 180 couplings per cell, supercells of some thousands of spins): 37 s on 16 vCPUs (AMD EPYC).", "Together these used 17 vCPU-hours."]}}